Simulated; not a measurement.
{"reaction": "ZrCp2Et2 → ZrCp2HEt + C2H4", "what": "β-Hydride elimination from Et in bis(cyclopentadienyl)diethylzirconium, in the gas", "ligands": {"Cp": "cyclopentadienyl", "Et": "ethyl"}, "about": "Each species is calculated as one uncharged molecule in vacuum, in its lowest form found, whatever its form in a real solid, liquid or vapour. Molecules are chosen to fill series, and some have never been made.", "series": ["β-Hydride elimination from Et in MCp2Et2, in the gas", "β-Hydride elimination from X in ZrCp2X2, in the gas"], "method": {"program": "The DFT code, in Gaussian basis sets, with all electrons and scalar relativity (X2C).", "structures": "Shapes, conformers and spins were searched with the learned potential OrbMol-v2. The lowest few of each spin were then relaxed in PBE0-D3(BJ), which also gave the harmonic vibrations. That used x2c-TZVPPall on C and H, and the energies' basis on other atoms.", "energies": "Single points on those structures, each with a search for lower electronic states, in x2c-TZVPPall (quadruple zeta from K on) with added diffuse functions, and with no counterpoise correction. Open shells are unrestricted, and so is a singlet where that lowers it. Each species has the spin that is lowest in ωB97M-V, which is the main method. ωB97M(2) is a double hybrid.", "CCSD(T)": "On restricted Hartree–Fock orbitals, in x2c-TZVPPall, plus MP2's change on going to x2c-QZVPPall with added diffuse functions. Hf to Hg instead have cc-pwCVTZ-PP and cc-pwCVQZ-PP, with core potentials. The valence is correlated, with any shells just under it, and the rest is frozen. It isn't extrapolated to a complete basis.", "thermal_terms": "An ideal gas at 1 bar, of rigid rotors with PBE0-D3(BJ)'s unscaled harmonic vibrations. The entropy of modes under about 100 cm⁻¹ is damped by Grimme's formula. Only one conformer counts, so entropies and free energies of floppy molecules are rough. All the methods share these terms, and the spin–orbit shift.", "charges_and_bond_orders": "Intrinsic charges and spin populations come from the DFT code's own form of intrinsic atomic orbitals, and bond orders are Wiberg–Mayer indices in similar orbitals.", "spin_orbit_coupling": "Its shift is that of self-consistent two-component PBE0, in a triple-zeta basis with spin–orbit core potentials on heavy atoms. A light degenerate radical has its first-order lowering instead, and a free F, Cl or Br atom has its hydride's shift plus that lowering (an atom's from the DFT code's built-in PBE atom)."}, "check_against_measurements": "This kind of step is unchecked, as the check had no such case. On 16 measured enthalpies of reductive elimination (of H2, CH4, SiH4 or a halogen, mostly from groups 13 and 14), ωB97M-V is off by a mean of 11 kJ/mol (3.7%), and passes the marks that were set beforehand.", "check_of_the_search": "Of 139 random reactions that were searched again, with 2.5 times the effort and other random starts, 0 of 263 species and 2 of 32 saddles came out over 4 kJ/mol lower. The largest fall in a barrier was 41 kJ/mol (13%). The reaction enthalpies moved by a mean of 0.1 kJ/mol (0.04%). That leaves out 1 whose repeat hadn't ended.", "products_less_reactants": {"enthalpy_at_298_K_kJ_per_mol": {"ωB97M-V": 99.4, "PBE0-D3(BJ)": 104.1, "r²SCAN-D4": 99.5, "ωB97M(2)": 97.1, "CCSD(T)": 93.7}, "agreement": "The 5 values agree on its sign. They span 10 kJ/mol, or 10% of ωB97M-V's.", "its_parts_kJ_per_mol": {"ωB97M-V electronic energy": 113.9, "spin–orbit shift": 0.0, "PBE0-D3(BJ) zero-point energy": -14.4, "heating to 298 K": -0.1}, "PBE0-D3(BJ)_entropy_at_298_K_J_per_mol_K": 148, "ωB97M-V_Gibbs_energy_at_1_bar_kJ_per_mol": {"298 K": 55, "500 K": 25, "700 K": -5}, "D3(BJ)_dispersion's_part_of_PBE0's_value_kJ_per_mol": 16.2}, "barrier": {"path": "One step, in the reactant's spin, in which a hydrogen moves from the ligand's β carbon to the centre, through a four-membered ring. No other mechanism was searched, and one may be faster.", "no_result": "The learned potential OrbMol-v2 found a saddle point, but neither PBE0-D3(BJ) nor ωB97M-V gave one from it that joins these reactants and products. That doesn't show that there is none."}, "species": [{"species": "ZrCp2Et2", "name": "bis(cyclopentadienyl)diethylzirconium", "formula": "C14H20Zr", "spin": "singlet", "starts_relaxed": {"by the learned potential": 32, "by DFT, until clearly higher": 2}, "in_PBE0-D3(BJ)": {"bonds_to_the_centre": [{"ligand": "Cp", "count": 1, "binds": "by 5 of its 5 possible donor atoms", "distances_Å": {"Zr–C": [2.519, 2.519, 2.525, 2.532, 2.532]}, "sum_of_those_bonds'_orders": 1.2, "ligand's_intrinsic_charge_e": -0.27}, {"ligand": "Cp", "count": 1, "binds": "by 5 of its 5 possible donor atoms", "distances_Å": {"Zr–C": [2.501, 2.501, 2.537, 2.538, 2.55]}, "sum_of_those_bonds'_orders": 1.19, "ligand's_intrinsic_charge_e": -0.29}, {"ligand": "Et", "count": 2, "distances_Å": {"Zr–C": 2.276}, "bond_order": 0.8, "relaxed_force_constant_N_per_m": 146, "ligand's_intrinsic_charge_e": -0.36}], "angles_degrees": {"C–Zr–C": [99], "C–Zr–Cp": [105], "Cp–Zr–Cp": [132]}, "centre's_charge_e": {"intrinsic": 1.28, "Bader": 2.08}, "dipole_moment_D": 1.34, "highest_filled_level_eV": -6.32, "orbital_gap_eV": 5.18, "zero_point_energy_kJ_per_mol": 780.6, "entropy_at_298_K_J_per_mol_K": 532, "strongest_harmonic_infrared_bands_[cm⁻¹,km/mol]": [[819, 351], [1044, 50], [3014, 154], [3067, 72], [3091, 91]], "atoms_Å": "Zr 0.000 0.000 0.000; C -0.157 -2.100 -1.393; C -0.476 -1.029 -2.250; C -1.699 -0.474 -1.816; C -2.125 -1.193 -0.684; C -1.167 -2.194 -0.416; H 0.717 -2.729 -1.463; H 0.114 -0.688 -3.087; H -2.207 0.363 -2.267; H -3.020 -1.007 -0.111; H -1.200 -2.902 0.399; C 2.433 -0.507 -0.281; C 2.003 -1.229 0.857; C 1.691 -0.300 1.868; C 1.919 0.991 1.355; C 2.385 0.865 0.032; H 2.750 -0.931 -1.221; H 1.933 -2.303 0.940; H 1.321 -0.534 2.854; H 1.737 1.919 1.875; H 2.637 1.677 -0.631; C -1.742 -0.855 2.743; C -1.308 0.289 1.840; H -0.885 -1.397 3.155; H -2.343 -1.591 2.201; H -2.344 -0.523 3.596; H -2.198 0.781 1.419; H -0.802 1.058 2.437; C 0.185 2.383 -2.363; C -0.255 2.056 -0.944; H 1.253 2.194 -2.512; H 0.009 3.429 -2.635; H -0.344 1.772 -3.100; H -1.339 2.222 -0.849; H 0.212 2.758 -0.242"}}, {"species": "ZrCp2HEt", "name": "bis(cyclopentadienyl)(ethyl)hydridozirconium", "formula": "C12H16Zr", "spin": "singlet", "starts_relaxed": {"by the learned potential": 32, "by DFT, until clearly higher": 3}, "in_PBE0-D3(BJ)": {"bonds_to_the_centre": [{"ligand": "Cp", "count": 2, "binds": "by 5 of its 5 possible donor atoms", "distances_Å": {"Zr–C": [2.49, 2.493, 2.512, 2.516, 2.517]}, "sum_of_those_bonds'_orders": 1.26, "ligand's_intrinsic_charge_e": -0.26}, {"ligand": "H", "count": 1, "distances_Å": {"Zr–H": 1.849}, "bond_order": 0.78, "relaxed_force_constant_N_per_m": 147, "ligand's_intrinsic_charge_e": -0.24}, {"ligand": "Et", "count": 1, "distances_Å": {"Zr–C": 2.281}, "bond_order": 0.77, "relaxed_force_constant_N_per_m": 167, "ligand's_intrinsic_charge_e": -0.26}], "angles_degrees": {"C–Zr–Cp": [105], "C–Zr–H": [116], "Cp–Zr–Cp": [135], "Cp–Zr–H": [98]}, "centre's_charge_e": {"intrinsic": 1.02, "Bader": 1.97}, "dipole_moment_D": 0.67, "highest_filled_level_eV": -6.24, "orbital_gap_eV": 5.98, "zero_point_energy_kJ_per_mol": 632.0, "entropy_at_298_K_J_per_mol_K": 461, "strongest_harmonic_infrared_bands_[cm⁻¹,km/mol]": [[776, 28], [821, 356], [1040, 32], [1597, 139], [1625, 49]], "atoms_Å": "Zr 0.000 0.000 0.000; C -0.384 -2.234 -1.029; C -1.114 -1.329 -1.824; C -2.149 -0.795 -1.028; C -2.080 -1.393 0.250; C -0.986 -2.276 0.253; H 0.475 -2.803 -1.347; H -0.910 -1.081 -2.852; H -2.872 -0.058 -1.343; H -2.740 -1.201 1.079; H -0.673 -2.893 1.081; C 2.470 0.486 0.009; C 2.307 -0.872 0.343; C 1.663 -0.940 1.603; C 1.422 0.375 2.041; C 1.906 1.256 1.048; H 2.931 0.868 -0.886; H 2.628 -1.712 -0.252; H 1.417 -1.841 2.143; H 0.945 0.657 2.964; H 1.855 2.334 1.081; H 0.555 0.586 -1.664; C -1.159 2.311 -0.021; C -1.328 1.426 1.186; H -0.648 3.252 0.185; H -2.087 2.524 -0.551; H -0.507 1.870 -0.859; H -2.360 1.133 1.357; H -0.920 1.862 2.093"}}, {"species": "C2H4", "name": "ethylene", "formula": "C2H4", "smiles": "C=C", "spin": "singlet"}], "run_times": ["search over shapes, conformers and spins, with the learned potential OrbMol-v2, 3 runs (6 to 35 atoms): 14 to 378 s each on 4 vCPUs (AMD EPYC).", "PBE0-D3(BJ) relaxations and vibrations, in the DFT code, 2 runs (29 to 35 atoms): 508 to 649 s each on 16 vCPUs (AMD EPYC).", "single points in four functionals, with PBE0's charges and bond orders, in the DFT code, 2 runs (29 to 35 atoms): 238 to 342 s each on 16 vCPUs (AMD EPYC).", "PBE0-D3(BJ) relaxations and vibrations, in the DFT code (6 atoms): 10 s on 4 vCPUs (AMD EPYC).", "single points in four functionals, with PBE0's charges and bond orders, in the DFT code (6 atoms): 17 s on 4 vCPUs (AMD EPYC).", "PBE0 single points without and with spin–orbit coupling, in the DFT code (35 atoms): 53 s on 16 vCPUs (AMD EPYC).", "CCSD(T) in a triple-zeta basis, and MP2 in a quadruple-zeta one, in the DFT code, 2 runs (29 to 35 atoms): 69 to 132 s each on one H200.", "PBE0 single points without and with spin–orbit coupling, in the DFT code (29 atoms): 39 s on 8 vCPUs (AMD EPYC).", "PBE0 single points without and with spin–orbit coupling, in the DFT code (6 atoms): 3 s on 4 vCPUs (AMD EPYC).", "CCSD(T) in a triple-zeta basis, and MP2 in a quadruple-zeta one, in the DFT code (6 atoms): 5 s on 4 vCPUs (AMD EPYC).", "search for the saddle point, with the learned potential OrbMol-v2 (35 atoms): 1,891 s on 4 vCPUs (AMD EPYC).", "PBE0-D3(BJ) saddle search and vibrations, in the DFT code (35 atoms): 1,598 s on 16 vCPUs (Intel Xeon).", "ωB97M-V saddle search, relaxations and vibrations, in the DFT code (35 atoms): 297 s on 32 vCPUs (Intel Xeon)."]}